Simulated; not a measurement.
{"material": "amorphous Ge₄₅As₆Se₄₉", "nominal_atomic_percent": {"As": 6.0, "Ge": 45.0, "Se": 49.0}, "how_its_cells_were_made": "A learned potential (a NEP) cooled 6 melts of about 100 atoms (starting temperature 1200 K) at 0.7 K/ps, under 0.3 GPa, and another, PET-MAD, annealed them. VASP, in r²SCAN+rVV10 without spin, then relaxed each glass's atoms and volume at 0 K. The melts were cooled under a load, which was chosen to bring six trial glasses near their measured densities. So fast a quench leaves more disorder than a real glass has, and the composition may really crystallise or unmix.", "cell": "Number 3 of 6. One cell's values scatter about the glass's.", "atoms_in_the_cell": {"As": 6, "Ge": 45, "Se": 49}, "structure": {"method": "A learned potential's quench, last relaxed in r²SCAN+rVV10 by our DFT code.", "cubic_cell_side_angstrom": 13.861, "positions_angstrom": {"As": [[9.61, 7.81, 0.75], [7.71, 9.38, 9.15], [5.6, 8.95, 0.65], [8.61, 7.37, 12.41], [8.7, 11.01, 12.94], [6.56, 11.25, 5.56]], "Ge": [[0.52, 1.57, 12.18], [6.26, 10.66, 12.82], [5.15, 12.93, 12.54], [0.17, 3.09, 3.11], [7.66, 10.95, 3.35], [9.36, 5.26, 6.82], [7.99, 2.88, 4.99], [5.72, 9.62, 10.62], [5.94, 5.77, 9.35], [0.19, 7.97, 1.59], [8.41, 13.26, 11.95], [12.9, 0.72, 3.14], [1.12, 8.0, 7.11], [10.43, 4.59, 9.24], [13.09, 8.23, 9.3], [9.94, 5.47, 1.61], [2.75, 8.04, 1.26], [6.3, 7.05, 13.15], [2.12, 3.52, 8.26], [1.81, 4.26, 0.54], [12.46, 6.13, 2.47], [4.71, 12.84, 2.25], [8.54, 7.31, 5.47], [12.98, 4.05, 9.43], [7.45, 5.06, 2.15], [0.71, 9.12, 11.73], [3.35, 8.55, 5.89], [4.85, 0.88, 8.01], [7.64, 8.76, 2.03], [4.18, 10.77, 5.1], [9.58, 10.16, 10.73], [5.03, 13.06, 10.01], [9.9, 0.03, 4.11], [11.17, 13.43, 0.26], [1.59, 5.97, 5.62], [11.7, 9.7, 13.52], [7.16, 9.14, 6.63], [11.76, 8.61, 5.82], [12.94, 12.0, 5.39], [0.93, 11.5, 0.6], [12.22, 10.51, 8.55], [13.08, 0.21, 9.23], [3.0, 12.96, 5.32], [7.51, 2.38, 8.92], [9.26, 5.06, 11.64]], "Se": [[11.96, 6.88, 7.38], [9.96, 2.3, 8.78], [6.56, 3.08, 3.12], [9.93, 3.92, 13.66], [1.19, 5.34, 9.48], [7.5, 12.79, 9.75], [3.14, 6.94, 4.06], [10.58, 10.39, 6.82], [12.89, 10.06, 1.96], [13.55, 0.52, 0.35], [13.28, 4.15, 0.99], [8.04, 0.57, 5.48], [10.91, 11.96, 9.91], [10.4, 7.93, 4.01], [2.51, 3.39, 2.63], [13.41, 11.26, 12.34], [13.33, 5.0, 4.59], [9.96, 11.57, 3.54], [12.61, 3.0, 11.54], [0.09, 12.05, 7.77], [5.25, 7.74, 7.1], [10.38, 0.69, 12.05], [11.8, 0.56, 5.48], [0.1, 9.12, 5.12], [2.59, 9.76, 13.25], [2.98, 4.11, 6.16], [13.11, 7.58, 13.21], [6.78, 0.74, 13.01], [2.59, 0.15, 7.35], [2.52, 6.24, 13.41], [7.11, 4.05, 10.89], [3.52, 13.57, 0.31], [1.03, 12.88, 4.01], [8.12, 7.03, 9.22], [10.01, 4.03, 4.7], [1.25, 0.01, 10.59], [5.72, 5.07, 0.48], [4.48, 0.49, 4.06], [2.46, 2.85, 12.61], [10.4, 1.36, 2.18], [4.86, 7.37, 11.15], [7.06, 12.69, 1.83], [3.84, 10.69, 2.75], [3.91, 2.65, 9.49], [11.05, 8.29, 10.85], [4.14, 10.87, 9.35], [7.05, 4.08, 6.88], [6.83, 7.08, 3.66], [13.83, 2.4, 7.81]]}}, "density": {"method": "The volume that VASP's r²SCAN+rVV10 gave after the learned potential's quench.", "known_error": "It was about 4% under the measured density in 32 chalcogenide glasses and films.", "g_per_cm3": 4.73}, "thermal_conductivity": {"method": "Calculated by the harmonic theory of Allen and Feldman, in r²SCAN+rVV10 without spin, by our plane-wave PAW DFT code. That relaxed the cell's atoms again at its volume, to 0.003 eV/Å, and found its force constants by perturbation theory, at 300 eV and Γ. They were interpolated to 4×4×4 wavevectors. The long-ranged forces of the Born charges are left out in this cell, where the filled and empty levels at that k-point, which may be a defect's, lie within 0.5 eV, and the levels there are smeared by 0.05 eV. A mode's diffusivity sums its couplings to the others by the heat flux, and we gave that sum's delta function a Gaussian's standard deviation of 0.42 meV, which is four spacings of the lower half of the modes. The modes have Bose–Einstein statistics, and the structure is frozen at every temperature. Anharmonicity, the long free paths of sound waves, any electrons' heat and a film's interfaces are left out.", "known_error": "It usually reads low, and it failed its check on changes. For about 35 chalcogenide glasses and films at room temperature, it gave a median of about 0.75 of the measured value, and 0.6 to 1.15 for eight in ten. Most bulk selenides read about 0.7, as did Ge₂Sb₂Te₅, the best-measured film, while one laboratory's films and two Te-rich glasses mostly read high. It followed the changes among bulk Ge–Ga–Se glasses, but among like tellurides it did worse than assuming none. Other temperatures are unchecked, and many such glasses soften or crystallise below 600 K.", "at_300_k_w_per_m_k": 0.184, "along_x_y_and_z_at_300_k_w_per_m_k": [0.165, 0.177, 0.209], "by_temperature_w_per_m_k": {"100 K": 0.163, "150 K": 0.175, "200 K": 0.18, "250 K": 0.182, "300 K": 0.184, "400 K": 0.185, "500 K": 0.186, "600 K": 0.186}}, "run_times": ["r²SCAN+rVV10 relaxation, perturbation theory and Allen–Feldman sums in our DFT code (100 atoms): 881 s on 16 vCPUs (AMD EPYC)."]}